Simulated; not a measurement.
{"formula": "MgCuAu3", "space_group": "C2/c", "property": "electric field gradients and quadrupole couplings", "method": {"name": "r²SCAN", "program": "dft", "known_error": "These runs use's own PAW data, which differ from the ground state's."}, "notes": ["The gradients are for atoms at rest. Vzz is the tensor's principal value of largest size. A coupling is the size of eQVzz/h, for the isotope's tabulated quadrupole moment Q (Stone, IAEA, INDC(NDS)-0833, 2021). A site's number counts its element's sites in the structure's order.", "Spin–orbit coupling is left out, which can move the gradients at and beside Au. In our tests it moved some heavy elements' by next to nothing, and Bi's in Bi₂Se₃ by over half."], "caution": "Some of these results are doubtful; see the notes after them.", "values": {"sites": {"Mg": {"Vzz_1e21_V_per_m2": -0.41, "asymmetry": 0.97, "isotope": "25Mg", "quadrupole_coupling_size_MHz": 1.99, "highest_NQR_line_MHz": 0.528}, "Cu": {"Vzz_1e21_V_per_m2": -1.41, "asymmetry": 0.5, "isotope": "63Cu", "quadrupole_coupling_size_MHz": 7.5, "highest_NQR_line_MHz": 3.91}, "Au1": {"Vzz_1e21_V_per_m2": 9.35, "asymmetry": 0.19, "Vzz_axis": "at 67° to its shortest bond (to Cu)", "isotope": "197Au", "quadrupole_coupling_size_MHz": 124, "highest_NQR_line_MHz": 62.2}, "Au2": {"Vzz_1e21_V_per_m2": 11.0, "asymmetry": 0.95, "Vzz_axis": "at 47° to its shortest bond (to Mg)", "isotope": "197Au", "quadrupole_coupling_size_MHz": 146, "highest_NQR_line_MHz": 83.1}, "Au3": {"Vzz_1e21_V_per_m2": 10.2, "asymmetry": 0.07, "Vzz_axis": "at 67° to its shortest bond (to Cu)", "isotope": "197Au", "quadrupole_coupling_size_MHz": 135, "highest_NQR_line_MHz": 67.7}}}, "structure": {"cell": {"a": 4.737, "b": 14.815, "c": 4.733, "beta": 102.84}, "sites": [["Mg", "4e", 0, 0.1522, 0.25], ["Cu", "4e", 0, 0.3529, 0.25], ["Au", "4e", 0, 0.5555, 0.25], ["Au", "4e", 0, 0.7492, 0.25], ["Au", "4e", 0, 0.9425, 0.25]], "relaxed_in": "r²SCAN", "starting_structure": "a calculated one from the Alexandria database"}, "ground_state": {"method": "r²SCAN", "program": "dft", "energy_above_hull_meV_per_atom": 41, "magnetic_order": "none"}, "notes_on_the_results": {"notes": ["By Löwdin's projections in the DFT code, Au1's d orbitals hold 9.79 electrons, and dxy + dx²−y² − (dxz + dyz)/2 − dz² is −0.01, with z along the axis of Vzz; Au2's d orbitals hold 9.79 electrons, and dxy + dx²−y² − (dxz + dyz)/2 − dz² is −0.01, with z along the axis of Vzz; Au3's d orbitals hold 9.80 electrons, and dxy + dx²−y² − (dxz + dyz)/2 − dz² is −0.01, with z along the axis of Vzz. These counts move charge from anions to cations, so they compare only between sites with like neighbours, and to about 0.03 electron. A positive imbalance makes Vzz more positive, but uneven p orbitals, which aren't counted, often outweigh it.", "The gradient at Au1, Au2 and Au3 is less sure than the known error says. Those of linear gold(I) were 11 to 38% too small, and those of square-planar gold(III) up to 1.9 mm/s off, most of all where the measured one is near zero.", "At Mg and Cu, a coarser mesh of k-points may change the gradient by up to a quarter, or by 0.04 × 10²¹ V/m² where it is small.", "Where the asymmetry is near 1, Vzz's sign and axis say little."]}, "run_times": {"this_property": ["r²SCAN single point with electric field gradients (10 atoms, 2,673 k-points): 93 s on 16 vCPUs (Intel Xeon).", "r²SCAN single point with electric field gradients on a coarser k-mesh as a check (10 atoms, 1,323 k-points): 48 s on 16 vCPUs (Intel Xeon).", "r²SCAN single point (10 atoms, 675 k-points): 20 s on 16 vCPUs (AMD EPYC).", "Together these used 43 vCPU-minutes."]}}